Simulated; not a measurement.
{"formula": "UIrB3", "space_group": "P6_3/mmc", "property": "electric field gradients and quadrupole couplings", "method": {"name": "r²SCAN", "program": "dft", "known_error": "These runs use the DFT code's usual PAW data, as the ground state did."}, "notes": ["The gradients are for atoms at rest. Vzz is the tensor's principal value of largest size. A coupling is the size of eQVzz/h, for the isotope's tabulated quadrupole moment Q (Stone, IAEA, INDC(NDS)-0833, 2021).", "Spin–orbit coupling is left out, which can move the gradients at and beside U and Ir. In our tests it moved some heavy elements' by next to nothing, and Bi's in Bi₂Se₃ by over half.", "The gradients are those of the magnetic state, whose order, uneven filling of the orbitals or slight distortion can give a site a gradient or an asymmetry that the structure's symmetry forbids. Where it makes a site's atoms differ, the largest is given. An NQR line leaves out the hyperfine field of that order, which would split it.", "The remaining notes are on the crystal's structure and ground state.", "A partly filled 5f shell has several states in r²SCAN, and a calculation can end in one that is up to 0.1 eV per atom above the lowest, with another gap and another ranking of the magnetic orders. In our tests, r²SCAN's volumes for metals with moments on uranium ran from 4% too small to 7% too large.", "DFT can miss strong correlation in the 5f bands of uranium, so the real states at the Fermi level may be quite different.", "r²SCAN can give a metal moments that are too large, or that the real one lacks, and can choose the wrong order."], "caution": "Some of these results are doubtful; see the notes after them.", "values": {"sites": {"U": {"Vzz_1e21_V_per_m2": null}, "Ir": {"Vzz_1e21_V_per_m2": 4.28, "asymmetry": 0.0, "Vzz_axis": "along c", "isotope": "191Ir", "quadrupole_coupling_size_MHz": 84.4, "highest_NQR_line_MHz": 42.2}, "B": {"Vzz_1e21_V_per_m2": -0.78, "asymmetry": 0.85, "isotope": "11B", "quadrupole_coupling_size_MHz": 0.766, "highest_NQR_line_MHz": 0.427}}}, "structure": {"cell": {"a": 5.028, "c": 5.241}, "sites": [["U", "2c", "1/3", "2/3", 0.25], ["Ir", "2a", 0, 0, 0], ["B", "6h", 0.782, 0.564, 0.25]], "relaxed_in": "r²SCAN", "starting_structure": "a guess, made by putting other elements into another crystal's structure, and relaxing or resizing it with learned potentials"}, "ground_state": {"method": "r²SCAN", "program": "dft", "energy_above_hull_meV_per_atom": 9, "magnetic_order": "ferromagnetic"}, "notes_on_the_results": {"notes": ["In 10²¹ V/m², Vzz comes out as +45.8 (asymmetry 0.00) at U. That isn't given as a value, since the f shell may be partly filled, and this calculation can't be relied on for which of its orbitals are filled.", "By Löwdin's projections in the DFT code, Ir's d orbitals hold 7.61 electrons, and dxy + dx²−y² − (dxz + dyz)/2 − dz² is +0.13, with z along the axis of Vzz. These counts move charge from anions to cations, so they compare only between sites with like neighbours, and to about 0.03 electron. A positive imbalance makes Vzz more positive, but uneven p orbitals, which aren't counted, often outweigh it.", "The gradient at Ir is less sure than the known error says.", "At B, a coarser mesh of k-points may change the gradient by up to a quarter, or by 0.04 × 10²¹ V/m² where it is small.", "Where the asymmetry is near 1, Vzz's sign and axis say little.", "The remaining notes are on the crystal's structure and ground state.", "The ground state's moments on uranium are the spins alone, without the orbital moments that spin–orbit coupling brings. The real moments on uranium, and their order, may be quite different, and in many such metals they vanish.", "Spin–orbit coupling takes the ground state's density of states at the Fermi level from 0.54 to 0.69 per eV per atom. So large a change may come from a sharp peak, and is then unreliable."]}, "run_times": {"this_property": ["r²SCAN single point with electric field gradients (10 atoms, 16×16×16 k-mesh, spin-polarised): 2.2 min on 4 vCPUs (Intel Xeon).", "r²SCAN single point with electric field gradients on a coarser k-mesh as a check (10 atoms, 2,028 k-points, spin-polarised): 2.2 min on 4 vCPUs (Intel Xeon).", "r²SCAN single point (10 atoms, 10×10×10 k-mesh, spin-polarised): 80 s on 4 vCPUs (Intel Xeon).", "Together these used 23 vCPU-minutes."]}}